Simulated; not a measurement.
{"formula": "BaCl2·H2O", "space_group": "Pnma", "property": "point defect", "of": {"defect": "interstitial O"}, "method": {"name": "HSE06 supercell at one k-point, with the atoms held where r²SCAN left them after a search in PBEsol, and corrected for its size", "program": "VASP 6.6.1, with our DFT code for the band gap and the permittivities, and pydefect 0.10.1 for the correction"}, "notes": ["Charges from +4 to −2 were calculated, in a supercell of 72 atoms whose images lie 10.2 Å apart. There, at one mean-value k-point, away from Γ, VASP relaxed 23 defect structures with PBEsol, and then, with r²SCAN, the best at each charge that the defect held. A relaxation stops, often at its first step in the second functional, once it is predicted to gain under 4 meV more in the first or 8 meV in the second, and that gain is counted. One that runs out of steps may have up to 50 meV left. The size correction (after Kumagai and Oba) uses a static permittivity of 7.0 to 11.5 by axis.", "Each charge's spin was chosen at a k-point that splits degenerate levels, and in PBEsol unless another came close there, so a higher one may be the true one. Only its likeliest places were calculated, so a lower one may have been missed. Only the nearest neighbours are listed, so longer bonds may be left out.", "The remaining notes are on the crystal's structure and ground state.", "The gap in r²SCAN is typically 20 to 30% too narrow, by our tests."], "caution": "Some of these results are doubtful; see the notes after them.", "values": {"host_band_gap_eV": 6.62, "stable_charges": [2, 1, 0, -2], "transition_levels": [{"charges": "+2/+1", "above_valence_band_eV": 0.31, "below_conduction_band_eV": 6.3}, {"charges": "+1/0", "above_valence_band_eV": 0.92, "below_conduction_band_eV": 5.7}, {"charges": "0/-2", "above_valence_band_eV": 2.86, "below_conduction_band_eV": 3.75}]}, "structure": {"cell": {"a": 11, "b": 4.515, "c": 9.124}, "sites": [["Ba", "4c", 0.1916, 0.25, 0.1013], ["O", "4c", 0.1535, 0.25, 0.5912], ["H", "4c", 0.0824, 0.25, 0.6551], ["H", "4c", 0.1185, 0.25, 0.494], ["Cl", "4c", 0.3783, 0.25, 0.8297], ["Cl", "4c", 0.3967, 0.25, 0.377]], "relaxed_in": "r²SCAN", "starting_structure": "a calculated one from the Materials Project"}, "ground_state": {"method": "r²SCAN", "program": "our DFT code", "energy_above_hull_meV_per_atom": 1, "magnetic_order": "none"}, "notes_on_the_results": {"notes": ["VASP then ran HSE06 on five of the defect's structures and on the perfect cell, with the atoms held. Those are the states that were stable in r²SCAN or might become so, and the hybrid hasn't tested any other charge. The valence-band top is the perfect cell's highest level, moved by r²SCAN's step from its k-point to the true top, and the gap of 6.6 eV is HSE06's by our DFT code.", "As the Fermi level rises through the gap, the defect's charge goes from +2 to +1, then 0, then −2. (+2/+1) lies 0.31 eV above the valence-band top and 6.30 eV below the conduction-band bottom. (+1/0) lies 0.92 eV above the valence-band top and 5.70 eV below the conduction-band bottom. (0/−2) lies 2.86 eV above the valence-band top and 3.75 eV below the conduction-band bottom. It takes more than one electron at once (negative U), and there the charge −1 lies 0.76 eV higher.", "Counting from the valence-band top, the study from r²SCAN's energies, in the same gap, has (+2/+1) at 0.09 eV; (+1/0) at 0.98 eV; (0/−2) at 2.73 eV.", "At a charge of −2, it has 2 H at 1.00 Å, and one H atom has moved 1.4 Å towards it. At a charge of 0, it has 1 Cl at 1.67 Å. At a charge of +1, with one unpaired electron and 85% of the atoms' spin on one O and one Cl, it has 1 Cl at 1.58 Å, and one Cl atom has moved 0.9 Å away from it. At a charge of +2, it has 2 Cl at 1.68 to 1.87 Å, and 2 Cl atoms have moved 1.1 to 1.2 Å off their sites.", "At a charge of +1, HSE06 leaves a force of 0.9 eV/Å, net of any in the perfect cell, on an atom, so that state might gain up to some tenths of an eV by relaxing.", "At a charge of +3 and +2 at least one starting structure didn't settle, or rearranged the whole cell, and is left out.", "In the study in r²SCAN, the last hole at a charge of +2 and +1 is bound hardly more deeply, if at all, than one that traps itself in the perfect crystal, which gains 1.04 eV with its self-interaction avoided. So it may belong or pass to the host, and those charges may not be stable. HSE06 often makes so wide a gap too narrow, by a few tenths of an eV or, in the widest, by over 2 eV, so levels may lie further from one edge or both than is given, and one just inside the true gap may be missed."], "on_the_method": {"known_error": "This sort of defect wasn't checked systematically, but donors' levels deeper than 0.1 eV were 0.3 eV from measured ones on average, and anion vacancies' 0.5 eV."}}, "run_times": {"this_property": ["Our DFT code, r²SCAN single point (24 atoms, 24 k-points): 13 s on 4 vCPUs (AMD EPYC).", "Our DFT code, HSE06 single point with band energies (24 atoms, 12 k-points, bands at 2 k-points): 88 s on 16 vCPUs (AMD EPYC).", "Our DFT code, r²SCAN single point with band energies (24 atoms, 48 k-points, bands at 4 k-points): 22 s on 4 vCPUs (AMD EPYC).", "Our DFT code, r²SCAN DFPT Γ-point phonons, permittivity and Born charges with their ground state (24 atoms, 24 k-points, further k-points of its own for the field's response): 49 s on 16 vCPUs (AMD EPYC).", "pydefect, finite-size charge corrections, 30 runs: 2 to 3 s each on 4 vCPUs, summing to 67 s.", "Its runs, timed or not, include those on the perfect crystal, and the semilocal search for the defect's structures."]}}